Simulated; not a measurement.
{"formula": "Ti6Sn5", "space_group": "P6_3/mmc", "property": "electric field gradients and quadrupole couplings", "method": {"name": "r²SCAN", "program": "dft", "known_error": "In our tests on 74 crystals, none a known magnet or with a U, 83 quadrupole couplings lay typically 10% from the measured ones, but small ones can be far off, and in four salts with nearly degenerate d orbitals Fe's Mössbauer splittings were mostly 1.6 to 3 times too large."}, "notes": ["The gradients are for atoms at rest. Vzz is the tensor's principal value of largest size. A coupling is the size of eQVzz/h, for the isotope's tabulated quadrupole moment Q (Stone, IAEA, INDC(NDS)-0833, 2021). A site's number counts its element's sites in the structure's order.", "Spin–orbit coupling is left out, which can move the gradients at and beside Sn. In our tests it moved some heavy elements' by next to nothing, and Bi's in Bi₂Se₃ by over half."], "caution": "Some of these results are doubtful; see the notes after them.", "values": {"sites": {"Ti1": {"Vzz_1e21_V_per_m2": 4.21, "asymmetry": 0.04, "Vzz_axis": "at 60° to its shortest bond (to Sn)", "isotope": "49Ti", "quadrupole_coupling_size_MHz": 25.2, "highest_NQR_line_MHz": 5.39}, "Ti2": {"Vzz_1e21_V_per_m2": 1.56, "asymmetry": 0.78, "Vzz_axis": "along c", "isotope": "49Ti", "quadrupole_coupling_size_MHz": 9.33, "highest_NQR_line_MHz": 1.87}, "Sn1": {"Vzz_1e21_V_per_m2": 14.0, "asymmetry": 0.0}, "Sn2": {"Vzz_1e21_V_per_m2": 24.1, "asymmetry": 0.0}, "Sn3": {"Vzz_1e21_V_per_m2": 24.2, "asymmetry": 0.72}}}, "structure": {"cell": {"a": 9.265, "c": 5.7}, "sites": [["Ti", "6g", 0.5, 0, 0], ["Ti", "6h", 0.1561, 0.3122, 0.25], ["Sn", "2a", 0, 0, 0], ["Sn", "2c", "1/3", "2/3", 0.25], ["Sn", "6h", 0.7954, 0.5908, 0.25]], "relaxed_in": "r²SCAN", "starting_structure": "a measured one from the Crystallography Open Database"}, "ground_state": {"method": "r²SCAN", "program": "dft", "energy_above_hull_meV_per_atom": 0, "magnetic_order": "antiferromagnetic", "kind_of_order_is_decided_in_this_method": false}, "notes_on_the_results": {"notes": ["At Sn1, Sn2 and Sn3, a coarser mesh of k-points may change the gradient by up to a quarter, or by 0.04 × 10²¹ V/m² where it is small.", "The gradients are those of the magnetic state, whose order, uneven filling of the orbitals or slight distortion can give a site a gradient or an asymmetry that the structure's symmetry forbids. Where it makes a site's atoms differ, the largest is given. Vzz runs from +1.46 to +1.56 at Ti2. An NQR line leaves out the hyperfine field of that order, which would split it.", "The remaining notes are on the crystal's structure and ground state.", "Learned potentials relaxed some other structures of this formula and put them higher, and DFT didn't calculate them, so one may still be lower.", "The magnetic order is undecided, since the lowest states are too close to rank with confidence. DFT often gives a metal weak moments that the real one lacks, so this one's may not be real."]}, "run_times": {"this_property": ["r²SCAN single point with electric field gradients, 2 runs (44 atoms, spin-polarised): 7.1 min (120 k-points) and 10 min (72 k-points) on 16 vCPUs."]}}